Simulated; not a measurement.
{"subject": "Diffusion of one Co adatom at an A step (with a square microfacet) of Rh(111)", "series": ["Adatoms at an A step (with a square microfacet) of Rh(111), in which the adatom changes", "Co adatoms at an A step (with a square microfacet) of metals' close-packed faces, in which the substrate's metal changes"], "substrate": "The cell has Rh₈₀ and one adatom, in 10.69 × 11.02 Å at 90°, and is 24.1 Å high. It was cut from the fcc crystal (a = 3.780 Å in PBEsol), with close-packed rows along x, and its lowest 40 atoms are held. The slab is the vicinal (3 2 2) face, whose straight steps have no kinks and lie only four or five rows apart. The clean slab was relaxed in each semilocal method, also from one random shake, which found nothing lower by over 0.02 eV. No other reconstruction was tried, whatever the real face does.", "method": {"PBEsol": "Plane-wave PAW in the DFT code, with a cutoff of 420 eV (the middle of a smooth one), 3 × 3 k-points centred on Γ, Gaussian smearing of 0.15 eV extrapolated to zero, and a dipole correction. Spin is collinear, with a free moment. Each site and saddle is converged to 0.03 eV/Å on DFT's own forces, and each saddle's DFT curvature along its path is negative or nearly zero, unless a doubt says otherwise. Forces had an SCF tolerance of 1e-6 eV an atom, which is looser than the default. Each energy had the default, and the program's search for lower electronic states. In a magnetic slab that search keeps the order of the slab's moments.", "r²SCAN+rVV10": "Converged in the same way at its own lattice constant (+0.2%), with a cutoff of 510 eV. Its points began at PBEsol's, and it had no search of its own for other sites or paths.", "RPBE": "Converged in the same way at its own lattice constant (+1.9%), with a cutoff of 420 eV. Its points began at PBEsol's, and it had no search of its own for other sites or paths.", "search": "The learned potential PET-OMat-S v1.0.0, corrected to this case's 31 PBEsol points, proposed the structures. From 18 unlike places it found 6 sites and traced 4 paths between sites, and 3 exchanges with one surface atom, of which DFT followed the lowest if it came within about 0.6 eV of the hops. Every energy here is DFT's, but which sites a saddle joins, and the stability of each point in other directions, rest on that corrected potential.", "left_out": "The energies have no zero-point or thermal part, and no spin–orbit coupling. The cell is neutral, and the surface has no defects but those named."}, "known_errors": ["Against 5 measured barriers along steps, r²SCAN+rVV10's median error is 35% (0.27 eV), and against 10 measured Ehrlich–Schwoebel barriers it is 0.15 eV (120% of their mean size), with 0.68 eV the worst. PBEsol's are 39% and 136%, and RPBE's 30% and 98%. Always guessing the median measured value would err by 18% and 0.05 eV (44%), so both miss our marks. It was noticed afterwards that one measured descent probably counts from a trap at the step's brink. Counted so, r²SCAN+rVV10's median error falls to 0.10 eV (85%), which still misses. Real steps have kinks, at which descent can be easier. On flat faces, mostly of metals, r²SCAN+rVV10's barriers have a median error of 26% against 87 measurements, which misses our mark of 20%.", "Against 26 measured adsorption energies of metal atoms, nearly all on metals, r²SCAN+rVV10's median error is 26% (0.53 eV; always guessing the measured median gives 15%), and it binds too strongly in 21. That misses our mark of 10%.", "A harder search from other starts, begun on another potential, was made for 7 random cases of this sort (1 slower one had not ended, and may do worse). It changed none of 27 barriers by over 0.03 eV, and 1 more had a value in only one of the searches. Rearranged structures are only met by chance, and it met one over 0.1 eV below the usual search's lowest in none of those cases.", "In 4 random cases at steps, one more layer with a finer k-mesh and more vacuum changed barriers by a mean of 0.02 eV (4% of their mean size) and at most 0.05 eV, and adsorption energies by a mean of 0.01 eV (1% or less of their mean size) and at most 0.01 eV. It changed one case's Ehrlich–Schwoebel barriers by more, from +0.09 to -0.06 eV by a hop, and from -0.07 to -0.16 by exchange. Wider terraces weren't tried. "], "meanings": "An adsorption energy is from the clean slab and the free atom, and is negative where the atom binds. The terrace's hop runs along the step, between the first and second rows behind the edge's own. A barrier for descending counts from the lowest site at the brink, or from the terrace's if the brink has none. An Ehrlich–Schwoebel barrier is the descent's saddle less that of the terrace's hop. In an exchange the adatom takes the place of an atom of the edge, and pushes it out to the step's foot. Exchange on the terrace and along the foot isn't covered, though on some (100) faces it is the terrace's easier move.", "doubts": ["Some of these results are doubtful; see the notes after them."], "energies_eV": {"barrier for hopping on the terrace": {"PBEsol": 0.23, "r²SCAN+rVV10": 0.138, "RPBE": 0.177}, "barrier for hopping along the step's foot": {"PBEsol": 0.729, "r²SCAN+rVV10": 0.57, "RPBE": 0.608}, "barrier for descending by a hop": {"PBEsol": 0.591, "r²SCAN+rVV10": 0.462, "RPBE": 0.441}, "Ehrlich–Schwoebel barrier, by a hop": {"PBEsol": 0.467, "r²SCAN+rVV10": 0.475, "RPBE": 0.358}, "barrier for descending by exchange": {"PBEsol": 0.518, "r²SCAN+rVV10": 0.408, "RPBE": 0.437}, "Ehrlich–Schwoebel barrier, by exchange": {"PBEsol": 0.395, "r²SCAN+rVV10": 0.421, "RPBE": 0.354}, "energy at the step's foot, from the terrace": {"PBEsol": -1.015, "r²SCAN+rVV10": -1.013, "RPBE": -0.841}, "adsorption energy at the step's foot": {"PBEsol": -5.456, "r²SCAN+rVV10": -4.852, "RPBE": -4.07}}, "agreement_between_methods": ["The barrier for hopping along the step's foot spans 0.159 eV among these 3 methods, or 25% of their mean size.", "The adsorption energy at the step's foot spans 1.386 eV among these 3 methods, or 29% of their mean size.", "Of descent by a hop and descent by exchange, descent by exchange is lower in PBEsol and r²SCAN+rVV10, while the two lie within 0.02 eV in RPBE.", "They agree on the sign of each energy that more than one of them gives."], "rates_per_second": {"about": "At 25, 100, 250 and 400 °C, for crossing one copy of that saddle from the site that its barrier counts from, by transition-state theory with no tunnelling or recrossing. Every method takes PBEsol's prefactors, which treat the adatom alone, on a held slab, as a quantum harmonic oscillator. The prefactors haven't been checked against measurements, and an error of 0.1 eV in a barrier changes a rate 49-fold at 25 °C and 5.6-fold at 400 °C.", "hopping on the terrace": {"prefactor": "3.3e12, 3.3e12, 3.3e12, 3.3e12 (from vibrations of 3.9, 4.0 and 6.9 THz at the site, and 4.7 and 7.0 THz across the saddle)", "note": "The barrier is under 3 kT from 400 °C in r²SCAN+rVV10. The motion is then no longer by separate hops, and the rate is only a scale.", "PBEsol": "4.3e8, 2.6e9, 2.0e10, 6.2e10", "r²SCAN+rVV10": "1.5e10, 4.5e10, 1.5e11, 3.0e11", "RPBE": "3.4e9, 1.3e10, 6.5e10, 1.5e11", "fastest_over_slowest": "36, 17, 7.7, 4.9"}, "hopping along the step's foot": {"prefactor": "6.5e12, 6.4e12, 6.4e12, 6.3e12 (from vibrations of 4.4, 4.6 and 6.4 THz at the site, and 3.0 and 6.9 THz across the saddle)", "PBEsol": "3.1e0, 9.2e2, 6.0e5, 2.2e7", "r²SCAN+rVV10": "1.5e3, 1.3e5, 2.1e7, 3.4e8", "RPBE": "3.4e2, 3.9e4, 8.9e6, 1.8e8", "fastest_over_slowest": "4.9e2, 1.4e2, 34, 16"}, "descending by a hop": {"prefactor": "3.0e12, 3.0e12, 3.0e12, 3.0e12 (from vibrations of 3.6, 3.7 and 7.0 THz at the site, and 4.7 and 6.8 THz across the saddle)", "PBEsol": "3.1e2, 3.1e4, 6.1e6, 1.1e8", "r²SCAN+rVV10": "4.7e4, 1.7e6, 1.1e8, 1.0e9", "RPBE": "1.1e5, 3.3e6, 1.7e8, 1.5e9", "fastest_over_slowest": "3.4e2, 1.1e2, 28, 13"}, "descending by exchange": {"prefactor": "3.3e12, 3.3e12, 3.3e12, 3.3e12 (assumed to be that for hopping on the terrace, so these rates may be tenfold off or more)", "PBEsol": "5.8e3, 3.3e5, 3.3e7, 4.3e8", "r²SCAN+rVV10": "4.2e5, 1.0e7, 3.8e8, 2.9e9", "RPBE": "1.4e5, 4.1e6, 2.0e8, 1.7e9", "fastest_over_slowest": "72, 31, 11, 6.7"}}, "sites_and_saddles_in_PBEsol": {"terrace site": {"nearest_neighbours_A": "2 Rh at 2.32, 1 Rh at 2.33", "distance_beyond_the_edge's_row_A": -2.99, "height_over_the_edge's_row_A": 1.74, "most_displaced_atom_of_the_slab": "Rh, by 0.11 Å", "adatom's_Bader_charge_e": 0.3, "adatom's_Hirshfeld_moment_muB": 2.17, "cell's_moment_muB": 3.39, "change_in_the_work_function_eV": -0.33, "atoms_around_the_adatom_A": "Co 0.00 0.00 0.00; Rh 1.42 -1.11 -1.47; Rh -1.42 -1.11 -1.47; Rh 0.00 1.29 -1.94; Rh 0.00 -3.28 -1.10; Rh -2.68 1.19 -1.94; Rh 2.68 1.19 -1.94; Rh 0.00 -0.73 -3.75"}, "saddle on the terrace": {"energy_over_the_terrace_site_eV": 0.23, "nearest_neighbours_A": "2 Rh at 2.27", "distance_beyond_the_edge's_row_A": -3.4, "height_over_the_edge's_row_A": 1.8, "most_displaced_atom_of_the_slab": "Rh, by 0.14 Å", "adatom's_Bader_charge_e": 0.31, "adatom's_Hirshfeld_moment_muB": 2.16, "cell's_moment_muB": 2.91, "change_in_the_work_function_eV": -0.36, "adatom's_rough_share_of_the_motion_along_the_path": 0.96, "atoms_around_the_adatom_A": "Co 0.00 0.00 0.00; Rh 0.68 -1.59 -1.46; Rh -0.78 0.87 -1.95; Rh 1.91 0.76 -1.88; Rh -2.04 -1.46 -1.45; Rh 3.30 -1.49 -1.49; Rh 0.61 3.07 -2.39; Rh -0.74 -3.72 -1.09; Rh -0.73 -1.16 -3.75; Rh -3.42 0.77 -1.94"}, "site at the brink": {"energy_over_the_terrace_site_eV": 0.106, "nearest_neighbours_A": "1 Rh at 2.33, 2 Rh at 2.34", "distance_beyond_the_edge's_row_A": -0.7, "height_over_the_edge's_row_A": 1.74, "most_displaced_atom_of_the_slab": "Rh, by 0.09 Å", "adatom's_Bader_charge_e": 0.27, "adatom's_Hirshfeld_moment_muB": 2.13, "cell's_moment_muB": 3.21, "change_in_the_work_function_eV": -0.33, "atoms_around_the_adatom_A": "Co 0.00 0.00 0.00; Rh 0.00 1.25 -1.96; Rh 1.39 -1.09 -1.53; Rh -1.39 -1.09 -1.53; Rh 2.68 1.18 -1.96; Rh -2.68 1.18 -1.96; Rh 0.00 -0.80 -3.76"}, "saddle of the descent by a hop": {"energy_over_the_terrace_site_eV": 0.697, "nearest_neighbours_A": "2 Rh at 2.25", "distance_beyond_the_edge's_row_A": 0.84, "height_over_the_edge's_row_A": 1.59, "most_displaced_atom_of_the_slab": "Rh, by 0.09 Å", "adatom's_Bader_charge_e": 0.26, "adatom's_Hirshfeld_moment_muB": 2.17, "cell's_moment_muB": 2.79, "change_in_the_work_function_eV": -0.35, "adatom's_rough_share_of_the_motion_along_the_path": 0.98, "atoms_around_the_adatom_A": "Co 0.00 0.00 0.00; Rh 1.41 0.51 -1.68; Rh -1.41 0.51 -1.68; Rh 0.00 2.70 -2.10; Rh 1.34 -1.52 -3.37; Rh -1.34 -1.52 -3.37; Rh 0.00 0.73 -3.92"}, "saddle of the descent by exchange": {"energy_over_the_terrace_site_eV": 0.625, "nearest_neighbours_A": "1 Rh at 2.22, 1 Rh at 2.31, 1 Rh at 2.51, 1 Rh at 2.53", "distance_beyond_the_edge's_row_A": -0.59, "height_over_the_edge's_row_A": 1.07, "most_displaced_atom_of_the_slab": "Rh, by 1.26 Å, with its neighbours 1 Co at 2.22, 1 Rh at 2.39, 1 Rh at 2.43, 1 Rh at 2.72 Å", "adatom's_Bader_charge_e": 0.27, "adatom's_Hirshfeld_moment_muB": 2.02, "cell's_moment_muB": 3.23, "change_in_the_work_function_eV": -0.12, "adatom's_rough_share_of_the_motion_along_the_path": 0.44, "atoms_around_the_adatom_A": "Co 0.00 0.00 0.00; Rh 1.03 -1.83 -0.73; Rh -1.03 1.55 -1.38; Rh 1.66 1.39 -1.27; Rh -2.24 -0.76 -0.89; Rh -0.98 -0.55 -3.11; Rh 3.20 -0.74 -0.87; Rh 1.67 -0.57 -3.06; Rh 0.28 -2.89 -2.73; Rh 0.35 1.73 -3.58; Rh 0.35 3.69 -1.78; Rh -3.65 1.44 -1.34"}, "site at the step's foot": {"energy_over_the_terrace_site_eV": -1.015, "nearest_neighbours_A": "2 Rh at 2.39, 2 Rh at 2.50, 1 Rh at 2.61", "distance_beyond_the_edge's_row_A": 2.16, "height_over_the_edge's_row_A": -0.14, "most_displaced_atom_of_the_slab": "Rh, by 0.07 Å", "adatom's_Bader_charge_e": 0.32, "adatom's_Hirshfeld_moment_muB": 2.06, "cell's_moment_muB": 2.81, "change_in_the_work_function_eV": -0.09, "atoms_around_the_adatom_A": "Co 0.00 0.00 0.00; Rh 1.38 0.10 -1.95; Rh -1.38 0.10 -1.95; Rh 1.34 2.10 -0.27; Rh -1.34 2.10 -0.27; Rh 0.00 -2.12 -1.52; Rh 0.00 2.38 -2.49; Rh 2.68 -2.15 -1.58; Rh -2.68 -2.15 -1.58"}, "saddle along the step's foot": {"energy_over_the_terrace_site_eV": -0.286, "nearest_neighbours_A": "1 Rh at 2.27, 1 Rh at 2.47, 1 Rh at 2.58, 1 Rh at 2.70", "distance_beyond_the_edge's_row_A": 2.8, "height_over_the_edge's_row_A": -0.25, "most_displaced_atom_of_the_slab": "Rh, by 0.16 Å", "adatom's_Bader_charge_e": 0.34, "adatom's_Hirshfeld_moment_muB": 2.15, "cell's_moment_muB": 3.09, "change_in_the_work_function_eV": -0.15, "adatom's_rough_share_of_the_motion_along_the_path": 0.96, "atoms_around_the_adatom_A": "Co 0.00 0.00 0.00; Rh 0.13 0.82 -2.11; Rh -1.23 -1.50 -1.54; Rh 1.46 -1.48 -1.53; Rh 0.12 2.68 -0.31; Rh -2.55 0.76 -1.96; Rh 2.81 0.76 -1.97; Rh -2.55 2.77 -0.30; Rh 2.80 2.77 -0.30; Rh 0.12 -3.79 -1.14; Rh 0.12 -1.17 -3.86; Rh -1.22 3.04 -2.51"}}, "clean_surface": {"work_function_eV": {"PBEsol": 5.1, "r²SCAN+rVV10": 5.03, "RPBE": 4.79}, "largest_Hirshfeld_moment_of_an_atom_muB": {"PBEsol": 0.0, "r²SCAN+rVV10": 0.74, "RPBE": 0.0}}, "free_atom": {"moment_muB": {"PBEsol": 3.0, "r²SCAN+rVV10": 3.0, "RPBE": 3.0}}, "notes_on_the_results": {"doubts": ["The clean slab is magnetic in r²SCAN+rVV10 (up to 0.74 μB on an atom), but not in PBEsol and RPBE. That magnetism may be an error of the functional, which its values then carry."]}, "run_times": ["r²SCAN+rVV10 relaxation of a bulk metal in the DFT code (1 atoms): 9 s on 8 vCPUs (AMD EPYC).", "r²SCAN+rVV10 relaxation of a clean slab (80 atoms): 2,381 s on 16 vCPUs (AMD EPYC).", "PBEsol relaxation of a bulk metal in the DFT code (1 atoms): 8 s on 8 vCPUs (AMD EPYC).", "PBEsol relaxation of a clean slab, 2 runs (80 atoms): 177 to 420 s each on 16 vCPUs (AMD EPYC).", "search for sites and paths on the learned potential PET-OMat-S v1.0.0 (81 atoms): 275 s on 8 vCPUs (AMD EPYC).", "PBEsol single points that steer the search in the DFT code, 7 runs (81 atoms): 137 to 641 s each on 16 vCPUs (AMD EPYC, Intel Xeon, Intel Xeon 6975P-C).", "search for sites and paths on the learned potential PET-OMat-S v1.0.0, corrected to the DFT points so far, 3 runs (81 atoms): 113 to 264 s each on 8 vCPUs (AMD EPYC, Intel Xeon).", "PBEsol points that settle a minimum, and its search for lower states, in the DFT code, 3 runs (81 atoms): 517 to 825 s each on 16 vCPUs (AMD EPYC, Intel Xeon).", "PBEsol points that settle a saddle, and its search for lower states, in the DFT code, 4 runs (81 atoms): 645 to 1,193 s each on 16 vCPUs (AMD EPYC, Intel Xeon).", "PBEsol single point of a clean slab, with the search for lower states, in the DFT code (80 atoms): 501 s on 16 vCPUs (AMD EPYC).", "PBEsol states of a free atom in the DFT code (1 atoms): 26 s on 8 vCPUs (AMD EPYC).", "PBEsol single points for the adatom's vibrations in the DFT code, 6 runs (81 atoms): 374 to 1,216 s each on 16 vCPUs (AMD EPYC, AMD EPYC 9755, Intel Xeon, Intel Xeon 6975P-C, Intel Xeon Platinum 8124M).", "r²SCAN+rVV10 single point of a clean slab, with the search for lower states, in the DFT code (80 atoms): 1,516 s on 16 vCPUs (AMD EPYC 9755).", "r²SCAN+rVV10 states of a free atom in the DFT code (1 atoms): 152 s on 8 vCPUs (AMD EPYC).", "r²SCAN+rVV10 points that settle a minimum, and its search for lower states, in the DFT code, 3 runs (81 atoms): 1,302 to 4,079 s each on 16 vCPUs (AMD EPYC, Intel Xeon).", "r²SCAN+rVV10 points that settle a saddle, and its search for lower states, in the DFT code, 4 runs (81 atoms): 2,065 to 2,847 s each on 16 vCPUs (AMD EPYC).", "RPBE relaxation of a bulk metal in the DFT code (1 atoms): 8 s on 8 vCPUs (AMD EPYC).", "RPBE relaxation of a clean slab, 2 runs (80 atoms): 194 to 525 s each on 16 vCPUs (AMD EPYC).", "RPBE single point of a clean slab, with the search for lower states, in the DFT code (80 atoms): 476 s on 16 vCPUs (AMD EPYC).", "RPBE states of a free atom in the DFT code (1 atoms): 30 s on 8 vCPUs (AMD EPYC).", "RPBE points that settle a minimum, and its search for lower states, in the DFT code, 3 runs (81 atoms): 430 to 506 s each on 16 vCPUs (AMD EPYC).", "RPBE points that settle a saddle, and its search for lower states, in the DFT code, 4 runs (81 atoms): 405 to 1,026 s each on 16 vCPUs (AMD EPYC, Intel Xeon)."]}